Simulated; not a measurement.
{"formula": "Ru2TiGe", "space_group": "Fm-3m", "property": "band gap", "method": {"name": "HSE06, without phonons or spin–orbit coupling, but for the values that name the coupling", "program": "dft", "known_error": "In our tests on 13 compounds of Ru, Rh or Os without moments, to which it gave under 2.3 eV, HSE06's gap was always wider than the measured one, by 0.35 eV on average."}, "notes": ["The change that spin–orbit coupling makes to the gap is from HSE06 made self-consistent with it."], "values": {"band_gap_eV": 0.69, "gap_type": "indirect", "valence_top_at": "Γ", "conduction_bottom_at": "X", "least_direct_gap_eV": 0.92, "least_direct_gap_at": "Γ", "band_gap_with_spin_orbit_eV": 0.68, "least_direct_gap_with_spin_orbit_eV": 0.9}, "structure": {"cell": {"a": 6.039}, "sites": [["Ru", "8c", 0.25, 0.25, 0.25], ["Ti", "4a", 0, 0, 0], ["Ge", "4b", 0.5, 0.5, 0.5]], "relaxed_in": "r²SCAN", "starting_structure": "a calculated one from the Materials Cloud three-dimensional crystals database, as copied in the data set Massive Atomic Diversity"}, "ground_state": {"method": "r²SCAN", "program": "dft", "energy_above_hull_meV_per_atom": 0, "band_gap_eV": 0.07, "magnetic_order": "none"}, "run_times": {"this_property": ["HSE06 single point with band energies, 2 runs (4 atoms, 7×7×7 k-mesh, bands at 2 k-points): 14 to 42 s each on 16 vCPUs (AMD EPYC).", "r²SCAN+SOC single point with band energies (4 atoms, 8×8×8 k-mesh, with a search for the band edges): 46 s on 4 vCPUs (Intel Xeon).", "HSE06+SOC single point with band energies, 2 runs (4 atoms, 7×7×7 k-mesh): 45 s (bands at 1 k-point) and 4.0 min (bands at 2 k-points) on 16 vCPUs.", "Together these used 94 vCPU-minutes."]}}